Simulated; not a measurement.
{"material": "CdS₀.₃₁₂₅Se₀.₆₈₇₅/Al₀.₈₇₅Ga₀.₁₂₅Sb on Al₀.₈₇₅Ga₀.₁₂₅Sb(110)", "family": "junctions between semiconductors of different families", "design": {"substrate": "Al0.875Ga0.125Sb", "face": "110", "first": "CdS0.3125Se0.6875", "second": "Al0.875Ga0.125Sb"}, "junction": "CdS₀.₃₁₂₅Se₀.₆₈₇₅/Al₀.₈₇₅Ga₀.₁₂₅Sb on Al₀.₈₇₅Ga₀.₁₂₅Sb(110)", "substrate": "Al0.875Ga0.125Sb", "face": "110", "method": "VASP. Each layer is strained to the substrate's lattice and relaxed in r²SCAN+rVV10. Its band edges are HSE06's, plus the shift that spin–orbit coupling gives the valence edge in r²SCAN. A superlattice of the two, relaxed in r²SCAN, lines them up. An alloy's conduction edge is the centre of its lowest unfolded valley. Its valence edge comes from the centre of its cell's three top levels, split again by the standard three-band formula, with its parents' calculated splitting under this strain and the cell's own strength of spin–orbit coupling.", "check_against_measurements": {"summary": "Against 14 measured junctions between families, the barrier for holes missed by 0.38 eV on average and by up to 0.75. Ten have germanium or its tin alloy as one side, six of them from one laboratory, and all ten steps came out too large in size. Only two join a III–V to a II–VI, and both came out about 0.2 eV too small. The other two, with silicon and copper chloride, came out 0.6 eV too small, and silicon-rich layers were left out of these rules after that was seen. Ten were measured on (001), where the offset depends on the interface's make-up, and all were calculated on (110). Barriers for electrons missed by 0.34 on average, their changes were no better than predicting none, and the gaps weren't scored.", "properties": {"barrier for holes": {"bar": "missed, with values 0.38 eV off on average against a bar of 0.34, though its error in a change is 0.17 where predicting no change has 0.49", "least_change_taken_as_resolved": "0.65 eV"}}, "failed": {"barrier for electrons": "an error in a change of 0.34 eV, against a bar of 0.17 and 0.33 for predicting no change"}}, "limits": "The atoms are at rest and the interfaces abrupt. Each layer is taken as coherent and uniform, whether or not it could be grown so. This method's gaps are mostly too small, by up to about 0.3 eV in cubic III–V compounds, 0.5 in cubic II–VI ones and 0.9 in ZnO, so it can close a narrow gap that is really open. Real interfaces between families mix and dope each other, which is left out. Against the centre of the top levels in cells of 256 atoms, in r²SCAN without spin–orbit coupling, an alloy's valence edge was mostly within 0.04 eV, but up to 0.12 too low in alloys of very unlike anions, whose highest, partly localised level lay up to 0.18 above it. The small cell also mixes the valleys, so the conduction edge can lie 0.3 eV above the cell's lowest level, and is then uncertain by about 0.1.", "definition": "A barrier is the step in energy that a carrier meets in passing from the first layer into the second, as the mean of the superlattice's two interfaces. For electrons it is the second layer's conduction edge less the first's, and for holes the first layer's valence edge less the second's.", "barriers_eV": {"HSE06": {"electrons": 1.344, "holes": -1.131}, "HSE06 with spin–orbit coupling": {"electrons": 1.344, "holes": -1.281}}, "alignment_as_calculated": "of type II, with electrons in the first layer and holes in the second, whose edges lie 0.13 eV apart (within the method's error of touching)", "first_layer": {"material": "CdS0.3125Se0.6875", "cell": "one special quasirandom structure of 32 atoms", "unstrained_a_by_Vegards_law_A": 6.037, "mean_strain_in_plane_percent": 2.0, "strain_along_growth_axis_percent": -2.09, "mean_tensile_stress_in_plane_GPa": 1.7, "mean_bond_lengths_A": {"Cd–S": 2.572, "Cd–Se": 2.66}, "band_gap_eV": {"HSE06": 1.465, "HSE06 with spin–orbit coupling": 1.408}, "HSE06_valleys_above_conduction_edge_eV": {"Γ": [0.0], "L": [1.79, 1.79, 2.03, 2.03], "X": [2.49, 2.5, 2.44], "Δ": [2.6, 2.6, 2.53]}, "splitting_of_top_two_valence_bands_from_its_parents_under_this_strain_eV": 0.134, "small_cells_own_highest_level_above_the_valence_edge_eV": 0.013, "structure_before_relaxing": {"cell_A": [[8.709, 0.0, 0.0], [0.0, 12.316, 0.0], [0.0, 0.0, 8.437]], "symbols": ["Cd", "S", "Cd", "S", "Cd", "Se", "Cd", "Se", "Cd", "Se", "Cd", "Se", "Cd", "Se", "Cd", "Se", "Cd", "Se", "Cd", "S", "Cd", "Se", "Cd", "S", "Cd", "S", "Cd", "Se", "Cd", "Se", "Cd", "Se"], "positions_A": [[0.0, 0.0, 1.055], [0.0, 1.54, 3.164], [2.177, 3.079, 3.164], [2.177, 4.618, 1.055], [0.0, 0.0, 5.273], [0.0, 1.54, 7.382], [2.177, 3.079, 7.382], [2.177, 4.618, 5.273], [0.0, 6.158, 1.055], [0.0, 7.698, 3.164], [2.177, 9.237, 3.164], [2.177, 10.776, 1.055], [0.0, 6.158, 5.273], [0.0, 7.698, 7.382], [2.177, 9.237, 7.382], [2.177, 10.776, 5.273], [4.354, 0.0, 1.055], [4.354, 1.54, 3.164], [6.532, 3.079, 3.164], [6.532, 4.618, 1.055], [4.354, 0.0, 5.273], [4.354, 1.54, 7.382], [6.532, 3.079, 7.382], [6.532, 4.618, 5.273], [4.354, 6.158, 1.055], [4.354, 7.698, 3.164], [6.532, 9.237, 3.164], [6.532, 10.776, 1.055], [4.354, 6.158, 5.273], [4.354, 7.698, 7.382], [6.532, 9.237, 7.382], [6.532, 10.776, 5.273]]}, "structure_after_relaxing": {"cell_A": [[8.709, 0.0, 0.0], [0.0, 12.316, 0.0], [0.0, 0.0, 8.359]], "symbols": ["Cd", "S", "Cd", "S", "Cd", "Se", "Cd", "Se", "Cd", "Se", "Cd", "Se", "Cd", "Se", "Cd", "Se", "Cd", "Se", "Cd", "S", "Cd", "Se", "Cd", "S", "Cd", "S", "Cd", "Se", "Cd", "Se", "Cd", "Se"], "positions_A": [[-0.005, 0.037, 1.106], [-0.014, 1.619, 3.126], [2.114, 3.056, 3.081], [2.182, 4.648, 1.071], [0.0, 0.05, 5.161], [-0.014, 1.618, 7.321], [2.181, 3.127, 7.372], [2.182, 4.651, 5.203], [0.001, 6.019, 1.053], [-0.007, 7.681, 3.12], [2.245, 9.121, 3.135], [2.17, 10.799, 1.068], [-0.064, 6.076, 5.22], [-0.007, 7.667, 7.331], [2.174, 9.192, 7.312], [2.17, 10.801, 5.2], [4.358, -0.008, 1.048], [4.365, 1.63, 3.128], [6.591, 3.109, 3.129], [6.528, 4.646, 1.068], [4.353, 0.004, 5.221], [4.368, 1.624, 7.321], [6.528, 3.182, 7.319], [6.526, 4.635, 5.201], [4.356, 6.058, 1.104], [4.363, 7.658, 3.119], [6.466, 9.135, 3.128], [6.538, 10.804, 1.068], [4.418, 6.114, 5.164], [4.363, 7.662, 7.329], [6.536, 9.206, 7.319], [6.538, 10.803, 5.2]]}}, "second_layer": {"material": "Al0.875Ga0.125Sb", "cell": "one special quasirandom structure of 32 atoms", "unstrained_a_by_Vegards_law_A": 6.158, "mean_strain_in_plane_percent": 0.0, "strain_along_growth_axis_percent": 0.05, "mean_tensile_stress_in_plane_GPa": -0.0, "mean_bond_lengths_A": {"Al–Sb": 2.668, "Ga–Sb": 2.658}, "band_gap_eV": {"HSE06": 1.678, "HSE06 with spin–orbit coupling": 1.471}, "HSE06_valleys_above_conduction_edge_eV": {"Δ": [0.0, 0.0, 0.0], "X": [0.05, 0.05, 0.05], "L": [0.09, 0.1, 0.1, 0.09], "Γ": [0.34]}, "splitting_of_top_two_valence_bands_from_its_parents_under_this_strain_eV": 0.0, "small_cells_own_highest_level_above_the_valence_edge_eV": 0.001, "structure_before_relaxing": {"cell_A": [[8.709, 0.0, 0.0], [0.0, 12.316, 0.0], [0.0, 0.0, 8.709]], "symbols": ["Al", "Sb", "Al", "Sb", "Al", "Sb", "Al", "Sb", "Al", "Sb", "Al", "Sb", "Al", "Sb", "Al", "Sb", "Al", "Sb", "Al", "Sb", "Ga", "Sb", "Al", "Sb", "Al", "Sb", "Al", "Sb", "Al", "Sb", "Ga", "Sb"], "positions_A": [[0.0, 0.0, 1.089], [0.0, 1.54, 3.266], [2.177, 3.079, 3.266], [2.177, 4.618, 1.089], [0.0, 0.0, 5.443], [0.0, 1.54, 7.62], [2.177, 3.079, 7.62], [2.177, 4.618, 5.443], [0.0, 6.158, 1.089], [0.0, 7.698, 3.266], [2.177, 9.237, 3.266], [2.177, 10.776, 1.089], [0.0, 6.158, 5.443], [0.0, 7.698, 7.62], [2.177, 9.237, 7.62], [2.177, 10.776, 5.443], [4.354, 0.0, 1.089], [4.354, 1.54, 3.266], [6.532, 3.079, 3.266], [6.532, 4.618, 1.089], [4.354, 0.0, 5.443], [4.354, 1.54, 7.62], [6.532, 3.079, 7.62], [6.532, 4.618, 5.443], [4.354, 6.158, 1.089], [4.354, 7.698, 3.266], [6.532, 9.237, 3.266], [6.532, 10.776, 1.089], [4.354, 6.158, 5.443], [4.354, 7.698, 7.62], [6.532, 9.237, 7.62], [6.532, 10.776, 5.443]]}, "structure_after_relaxing": {"cell_A": [[8.709, 0.0, 0.0], [0.0, 12.316, 0.0], [0.0, 0.0, 8.713]], "symbols": ["Al", "Sb", "Al", "Sb", "Al", "Sb", "Al", "Sb", "Al", "Sb", "Al", "Sb", "Al", "Sb", "Al", "Sb", "Al", "Sb", "Al", "Sb", "Ga", "Sb", "Al", "Sb", "Al", "Sb", "Al", "Sb", "Al", "Sb", "Ga", "Sb"], "positions_A": [[-0.002, -0.004, 1.086], [-0.002, 1.535, 3.267], [2.179, 3.076, 3.27], [2.179, 4.618, 1.087], [-0.001, -0.001, 5.449], [-0.0, 1.539, 7.624], [2.179, 3.076, 7.621], [2.177, 4.622, 5.447], [-0.003, 6.162, 1.088], [-0.0, 7.701, 3.269], [2.18, 9.241, 3.269], [2.177, 10.776, 1.089], [-0.003, 6.162, 5.447], [-0.007, 7.708, 7.622], [2.18, 9.243, 7.622], [2.184, 10.783, 5.446], [4.356, -0.006, 1.086], [4.356, 1.528, 3.274], [6.53, 3.075, 3.27], [6.53, 4.615, 1.089], [4.357, -0.004, 5.448], [4.355, 1.532, 7.617], [6.53, 3.076, 7.621], [6.531, 4.618, 5.446], [4.357, 6.162, 1.087], [4.354, 7.697, 3.267], [6.528, 9.238, 3.268], [6.531, 10.769, 1.082], [4.357, 6.162, 5.447], [4.361, 7.705, 7.623], [6.529, 9.241, 7.621], [6.525, 10.776, 5.452]]}}, "superlattice_before_relaxing": {"cell_A": [[8.709, 0.0, 0.0], [0.0, 12.316, 0.0], [0.0, 0.0, 34.144]], "symbols": ["Cd", "S", "Cd", "S", "Cd", "Se", "Cd", "Se", "Cd", "Se", "Cd", "Se", "Cd", "Se", "Cd", "Se", "Cd", "Se", "Cd", "S", "Cd", "Se", "Cd", "S", "Cd", "S", "Cd", "Se", "Cd", "Se", "Cd", "Se", "Cd", "S", "Cd", "S", "Cd", "Se", "Cd", "Se", "Cd", "Se", "Cd", "Se", "Cd", "Se", "Cd", "Se", "Cd", "Se", "Cd", "S", "Cd", "Se", "Cd", "S", "Cd", "S", "Cd", "Se", "Cd", "Se", "Cd", "Se", "Al", "Sb", "Al", "Sb", "Al", "Sb", "Al", "Sb", "Al", "Sb", "Al", "Sb", "Al", "Sb", "Al", "Sb", "Al", "Sb", "Al", "Sb", "Ga", "Sb", "Al", "Sb", "Al", "Sb", "Al", "Sb", "Al", "Sb", "Ga", "Sb", "Al", "Sb", "Al", "Sb", "Al", "Sb", "Al", "Sb", "Al", "Sb", "Al", "Sb", "Al", "Sb", "Al", "Sb", "Al", "Sb", "Al", "Sb", "Ga", "Sb", "Al", "Sb", "Al", "Sb", "Al", "Sb", "Al", "Sb", "Ga", "Sb"], "positions_A": [[8.704, 0.037, 1.106], [8.694, 1.619, 3.126], [2.114, 3.056, 3.081], [2.182, 4.648, 1.071], [0.0, 0.05, 5.161], [8.695, 1.618, 7.321], [2.181, 3.127, 7.372], [2.182, 4.651, 5.203], [0.001, 6.019, 1.053], [8.702, 7.681, 3.12], [2.245, 9.121, 3.135], [2.17, 10.799, 1.068], [8.645, 6.076, 5.22], [8.701, 7.667, 7.331], [2.174, 9.192, 7.312], [2.17, 10.801, 5.2], [4.358, 12.308, 1.048], [4.365, 1.63, 3.128], [6.591, 3.109, 3.129], [6.528, 4.646, 1.068], [4.353, 0.004, 5.221], [4.368, 1.624, 7.321], [6.528, 3.182, 7.319], [6.526, 4.635, 5.201], [4.356, 6.058, 1.104], [4.363, 7.658, 3.119], [6.466, 9.135, 3.128], [6.538, 10.804, 1.068], [4.418, 6.114, 5.164], [4.363, 7.662, 7.329], [6.536, 9.206, 7.319], [6.538, 10.803, 5.2], [8.704, 0.037, 9.465], [8.694, 1.619, 11.485], [2.114, 3.056, 11.44], [2.182, 4.648, 9.43], [0.0, 0.05, 13.52], [8.695, 1.618, 15.68], [2.181, 3.127, 15.732], [2.182, 4.651, 13.562], [0.001, 6.019, 9.412], [8.702, 7.681, 11.479], [2.245, 9.121, 11.494], [2.17, 10.799, 9.427], [8.645, 6.076, 13.579], [8.701, 7.667, 15.69], [2.174, 9.192, 15.671], [2.17, 10.801, 13.559], [4.358, 12.308, 9.407], [4.365, 1.63, 11.487], [6.591, 3.109, 11.488], [6.528, 4.646, 9.427], [4.353, 0.004, 13.58], [4.368, 1.624, 15.68], [6.528, 3.182, 15.678], [6.526, 4.635, 13.56], [4.356, 6.058, 9.464], [4.363, 7.658, 11.478], [6.466, 9.135, 11.487], [6.538, 10.804, 9.427], [4.418, 6.114, 13.524], [4.363, 7.662, 15.688], [6.536, 9.206, 15.678], [6.538, 10.803, 13.559], [8.707, 12.312, 17.805], [8.707, 1.535, 19.986], [2.179, 3.076, 19.988], [2.179, 4.618, 17.806], [8.708, 12.315, 22.167], [8.709, 1.539, 24.342], [2.179, 3.076, 24.339], [2.177, 4.622, 22.166], [8.706, 6.162, 17.806], [8.709, 7.701, 19.988], [2.18, 9.241, 19.987], [2.177, 10.776, 17.807], [8.706, 6.162, 22.165], [8.702, 7.708, 24.34], [2.18, 9.243, 24.341], [2.184, 10.783, 22.164], [4.356, 12.31, 17.804], [4.356, 1.528, 19.992], [6.53, 3.075, 19.988], [6.53, 4.615, 17.807], [4.357, 12.312, 22.166], [4.355, 1.532, 24.335], [6.53, 3.076, 24.339], [6.531, 4.618, 22.164], [4.357, 6.162, 17.806], [4.354, 7.697, 19.986], [6.528, 9.238, 19.987], [6.531, 10.769, 17.8], [4.357, 6.162, 22.165], [4.361, 7.705, 24.342], [6.529, 9.241, 24.34], [6.525, 10.776, 22.171], [8.707, 12.312, 26.517], [8.707, 1.535, 28.698], [2.179, 3.076, 28.701], [2.179, 4.618, 26.518], [8.708, 12.315, 30.88], [8.709, 1.539, 33.055], [2.179, 3.076, 33.052], [2.177, 4.622, 30.878], [8.706, 6.162, 26.519], [8.709, 7.701, 28.7], [2.18, 9.241, 28.7], [2.177, 10.776, 26.52], [8.706, 6.162, 30.878], [8.702, 7.708, 33.053], [2.18, 9.243, 33.053], [2.184, 10.783, 30.877], [4.356, 12.31, 26.517], [4.356, 1.528, 28.705], [6.53, 3.075, 28.701], [6.53, 4.615, 26.52], [4.357, 12.312, 30.879], [4.355, 1.532, 33.048], [6.53, 3.076, 33.052], [6.531, 4.618, 30.877], [4.357, 6.162, 26.518], [4.354, 7.697, 28.698], [6.528, 9.238, 28.699], [6.531, 10.769, 26.513], [4.357, 6.162, 30.878], [4.361, 7.705, 33.054], [6.529, 9.241, 33.052], [6.525, 10.776, 30.883]]}, "superlattice_after_relaxing": {"cell_A": [[8.709, 0.0, 0.0], [0.0, 12.316, 0.0], [0.0, 0.0, 34.144]], "symbols": ["Cd", "S", "Cd", "S", "Cd", "Se", "Cd", "Se", "Cd", "Se", "Cd", "Se", "Cd", "Se", "Cd", "Se", "Cd", "Se", "Cd", "S", "Cd", "Se", "Cd", "S", "Cd", "S", "Cd", "Se", "Cd", "Se", "Cd", "Se", "Cd", "S", "Cd", "S", "Cd", "Se", "Cd", "Se", "Cd", "Se", "Cd", "Se", "Cd", "Se", "Cd", "Se", "Cd", "Se", "Cd", "S", "Cd", "Se", "Cd", "S", "Cd", "S", "Cd", "Se", "Cd", "Se", "Cd", "Se", "Al", "Sb", "Al", "Sb", "Al", "Sb", "Al", "Sb", "Al", "Sb", "Al", "Sb", "Al", "Sb", "Al", "Sb", "Al", "Sb", "Al", "Sb", "Ga", "Sb", "Al", "Sb", "Al", "Sb", "Al", "Sb", "Al", "Sb", "Ga", "Sb", "Al", "Sb", "Al", "Sb", "Al", "Sb", "Al", "Sb", "Al", "Sb", "Al", "Sb", "Al", "Sb", "Al", "Sb", "Al", "Sb", "Al", "Sb", "Ga", "Sb", "Al", "Sb", "Al", "Sb", "Al", "Sb", "Al", "Sb", "Ga", "Sb"], "positions_A": [[8.686, -0.057, 1.004], [8.694, 1.412, 3.134], [2.117, 2.837, 3.009], [2.182, 4.468, 0.961], [-0.001, -0.164, 5.159], [8.697, 1.402, 7.318], [2.181, 2.921, 7.32], [2.183, 4.433, 5.138], [-0.005, 5.959, 0.873], [8.698, 7.442, 3.097], [2.241, 8.877, 3.084], [2.171, 10.634, 1.033], [8.647, 5.866, 5.214], [8.702, 7.457, 7.327], [2.175, 8.99, 7.27], [2.171, 10.582, 5.14], [4.374, 12.211, 0.915], [4.366, 1.414, 3.115], [6.589, 2.889, 3.086], [6.529, 4.462, 0.986], [4.354, -0.206, 5.215], [4.367, 1.406, 7.323], [6.528, 2.966, 7.279], [6.528, 4.419, 5.157], [4.362, 5.998, 0.96], [4.368, 7.432, 3.116], [6.469, 8.911, 3.054], [6.537, 10.618, 0.993], [4.419, 5.9, 5.163], [4.363, 7.452, 7.323], [6.536, 9.004, 7.274], [6.537, 10.584, 5.136], [8.705, -0.176, 9.469], [8.693, 1.405, 11.495], [2.113, 2.849, 11.405], [2.181, 4.433, 9.391], [-0.002, -0.193, 13.513], [8.695, 1.413, 15.688], [2.175, 3.006, 15.796], [2.178, 4.427, 13.539], [0.001, 5.818, 9.421], [8.701, 7.45, 11.516], [2.244, 8.897, 11.464], [2.172, 10.582, 9.401], [8.646, 5.857, 13.64], [8.7, 7.549, 15.733], [2.176, 9.158, 15.785], [2.17, 10.577, 13.524], [4.358, 12.105, 9.428], [4.363, 1.415, 11.524], [6.588, 2.899, 11.45], [6.529, 4.433, 9.391], [4.353, -0.234, 13.611], [4.366, 1.419, 15.734], [6.531, 3.063, 15.719], [6.527, 4.42, 13.524], [4.355, 5.849, 9.462], [4.363, 7.429, 11.495], [6.466, 8.91, 11.458], [6.537, 10.586, 9.402], [4.413, 5.887, 13.552], [4.362, 7.545, 15.691], [6.531, 9.173, 15.803], [6.536, 10.576, 13.531], [8.706, 12.48, 17.789], [8.71, 1.74, 19.959], [2.179, 3.284, 20.053], [2.179, 4.802, 17.881], [8.708, 12.518, 22.154], [8.709, 1.741, 24.338], [2.18, 3.278, 24.385], [2.177, 4.828, 22.22], [8.707, 6.309, 17.826], [8.71, 7.908, 19.972], [2.179, 9.453, 20.036], [2.176, 10.969, 17.862], [8.706, 6.364, 22.154], [8.703, 7.903, 24.334], [2.181, 9.438, 24.382], [2.183, 10.983, 22.212], [4.356, 12.478, 17.821], [4.353, 1.735, 19.989], [6.53, 3.277, 20.034], [6.53, 4.798, 17.86], [4.357, 12.507, 22.164], [4.355, 1.734, 24.332], [6.53, 3.278, 24.38], [6.532, 4.82, 22.204], [4.356, 6.312, 17.796], [4.352, 7.903, 19.954], [6.528, 9.445, 20.048], [6.531, 10.97, 17.884], [4.358, 6.364, 22.147], [4.361, 7.898, 24.336], [6.529, 9.433, 24.382], [6.527, 10.975, 22.223], [8.708, 12.513, 26.514], [8.706, 1.731, 28.697], [2.178, 3.269, 28.754], [2.179, 4.815, 26.567], [8.712, 12.54, 30.893], [8.71, 1.753, 33.062], [2.182, 3.267, 33.138], [2.177, 4.813, 30.942], [8.707, 6.357, 26.508], [8.71, 7.907, 28.675], [2.18, 9.447, 28.748], [2.177, 10.976, 26.559], [8.71, 6.355, 30.828], [8.72, 7.857, 33.002], [2.18, 9.394, 33.088], [2.187, 10.993, 30.939], [4.357, 12.508, 26.507], [4.358, 1.731, 28.685], [6.532, 3.274, 28.762], [6.531, 4.811, 26.569], [4.354, 12.54, 30.862], [4.354, 1.743, 33.021], [6.528, 3.265, 33.152], [6.533, 4.815, 30.953], [4.358, 6.358, 26.516], [4.354, 7.903, 28.688], [6.53, 9.443, 28.735], [6.532, 10.97, 26.546], [4.354, 6.355, 30.851], [4.346, 7.849, 33.04], [6.531, 9.336, 33.008], [6.525, 10.993, 30.924]]}, "run_times": ["r²SCAN+rVV10 relaxation of a strained layer in VASP, 2 runs (32 atoms): 587 to 1,752 s each on 16 vCPUs (AMD EPYC).", "r²SCAN and HSE06 levels of a strained layer in VASP, 2 runs (32 atoms): 707 to 3,081 s each on 16 vCPUs (AMD EPYC, Intel Xeon).", "r²SCAN levels of a strained layer, without and with spin–orbit coupling, in VASP, 2 runs (32 atoms): 545 to 1,180 s each on 16 vCPUs (AMD EPYC, Intel Xeon).", "r²SCAN relaxation of the superlattice in VASP, 2 runs (128 atoms): 2,386 to 4,386 s each on 60 vCPUs (AMD EPYC)."]}